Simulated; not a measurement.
{"formula": "InGeSe3", "space_group": "P-31m", "property": "lattice thermal conductivity", "of": {"temperature_K": 300}, "method": {"name": "the phonons' Boltzmann equation with three-phonon, four-phonon and isotope scattering, and wave-like tunnelling between branches, on forces from r²SCAN+rVV10", "program": "The DFT code, phono3py 4.13 and FourPhonon 1.3, with our own scripts for the force constants", "known_error": "In our test of r²SCAN+rVV10 near 300 K on 14 crystals of layers or chains, and none of molecules, it was typically a factor of 1.4 from the measured value, and mostly too high."}, "notes": ["The crystal is taken as perfectly ordered, and any mixing of its elements on one kind of site, as in a solid solution, would usually lower the conductivity, and greatly if their masses differ widely.", "The conductivity is a mean over directions, for the perfect lattice as it is at 0 K, whether or not that survives to this temperature.", "The force constants were fitted to the forces in 96 randomly displaced supercells, with Born charges found by perturbation theory with r²SCAN.", "Across weak bonds the value is the least sure: in three layered crystals, other random supercells moved it by 11 to 24%, and the ratio of the best direction to the worst by up to 37%.", "The strongest bonds set the cubic forces' share, which says little of a loosely held atom.", "The carriers' medians are weighted by the heat that each mode carries, and that of the free path needn't be the product of the other two. These medians follow whichever modes still carry the heat, so more scattering can raise them.", "The carriers' speed along a direction is only its part that way, and the figures that name no direction are of the mean.", "Branches are counted from the lowest at each wavevector.", "The phonons' mesh has 1,089 wavevectors, and a listed mode's share of the heat is that of all its equivalent wavevectors together. The modes nearest Γ also stand for the longer waves that the mesh misses, so their shares, and those of the lowest frequencies, depend on the mesh.", "Tunnelling between branches is in the conductivity, and is left out of the shares of the heat and of the medians.", "The grains' walls are taken to scatter every phonon. The values by axis within one grain have the bulk crystal's tunnelling.", "Wavevectors q are in the reciprocal axes of the conventional cell."], "caution": "The crystal's structure or ground state is in some doubt; see the notes after the results.", "structure": {"cell": {"a": 6.6, "c": 6.79}, "sites": [["In", "2c", "1/3", "2/3", 0], ["Ge", "2e", 0, 0, 0.174], ["Se", "6k", 0.3459, 0, 0.2621]], "relaxed_in": "r²SCAN+rVV10", "starting_structure": "a calculated one, made by putting other elements into a structure from the Materials Project or the Crystallography Open Database and relaxing it with the learned potential PET-OMat"}, "values": {"conductivity_W_per_m_K": 3.5, "conductivity_by_axis_W_per_m_K": {"a": 4.5, "b": 4.5, "c": 1.3}, "isotopically_pure_conductivity_W_per_m_K": 3.5, "conductivity_in_100_nm_grains_W_per_m_K": 2.1, "conductivity_by_axis_within_one_100_nm_grain_W_per_m_K": {"a": 2.9, "b": 2.9, "c": 0.62}, "frequency_below_which_heat_is_carried_in_100_nm_grains_cm-1": {"50%": 43, "90%": 84}, "percent_of_heat_by_the_lowest_three_branches_in_100_nm_grains": 63, "lattice_thermal_diffusivity_mm2_per_s": 2.2, "isochoric_heat_capacity_MJ_per_m3_K": 1.54, "heat_carriers": {"median_free_path_nm": 52, "median_speed_km_per_s": 2.3, "median_lifetime_ps": 18, "percent_of_heat_capacity_that_carries_half_the_heat": 1.0}, "heat_carriers_along_the_best_direction": {"median_speed_km_per_s": 1.9, "median_lifetime_ps": 16, "percent_of_heat_capacity_that_carries_half_the_heat": 0.64}, "heat_carriers_along_the_worst_direction": {"median_speed_km_per_s": 1.4, "median_lifetime_ps": 50, "percent_of_heat_capacity_that_carries_half_the_heat": 0.1}, "frequency_below_which_heat_is_carried_cm-1": {"50%": 35, "90%": 75}, "percent_of_heat_by_frequency_cm-1": {"0 to 20": 16, "20 to 30": 29, "30 to 40": 12, "40 to 50": 14, "50 to 60": 10, "60 to 70": 5, "70 to 80": 6, "80 to 90": 4, "over 90": 5}, "percent_of_heat_by_branch": {"1": 19, "2": 23, "3": 31, "4": 11, "5": 4, "6": 3, "7 to 30": 9}, "modes_that_carry_the_most_heat": [{"branch": 3, "at": "q = (1/11, 0, 1/9)", "equivalent_wavevectors": 12, "frequency_cm-1": 24, "speed_km_per_s": 4.0, "lifetime_ps": 51, "percent_of_heat": 6.8}, {"branch": 3, "at": "q = (1/11, 0, 0)", "equivalent_wavevectors": 6, "frequency_cm-1": 23, "speed_km_per_s": 4.2, "lifetime_ps": 66, "percent_of_heat": 5.4}, {"branch": 1, "at": "q = (1/11, 0, 1/9)", "equivalent_wavevectors": 12, "frequency_cm-1": 13, "speed_km_per_s": 1.9, "lifetime_ps": 110, "percent_of_heat": 3.3}, {"branch": 2, "at": "q = (1/11, 0, 1/9)", "equivalent_wavevectors": 12, "frequency_cm-1": 15, "speed_km_per_s": 2.3, "lifetime_ps": 68, "percent_of_heat": 3.1}, {"branch": 2, "at": "q = (1/11, 0, 0)", "equivalent_wavevectors": 6, "frequency_cm-1": 13, "speed_km_per_s": 2.5, "lifetime_ps": 91, "percent_of_heat": 2.6}, {"branch": 2, "at": "q = (1/11, 0, 4/9)", "equivalent_wavevectors": 12, "frequency_cm-1": 29, "speed_km_per_s": 3.1, "lifetime_ps": 31, "percent_of_heat": 1.9}, {"branch": 3, "at": "q = (0, 0, 1/9)", "equivalent_wavevectors": 2, "frequency_cm-1": 13, "speed_km_per_s": 2.3, "lifetime_ps": 190, "percent_of_heat": 1.9}, {"branch": 3, "at": "q = (1/11, 0, 2/9)", "equivalent_wavevectors": 12, "frequency_cm-1": 28, "speed_km_per_s": 2.6, "lifetime_ps": 36, "percent_of_heat": 1.8}], "heat_capacity_weighted_anharmonic_linewidth_percent_of_frequency": 1.9, "cubic_forces_at_classical_thermal_displacements_percent_of_harmonic": 17, "four_phonon_percent_of_heat_carrying_phonons_scattering": 6, "tunnelling_percent_of_conductivity": 4}, "ground_state": {"method": "r²SCAN+rVV10", "program": "dft", "energy_above_hull_meV_per_atom": 0, "magnetic_order": "none"}, "notes_on_the_results": {"notes": ["The conductivity would be 7% higher without four-phonon scattering, and 4% lower in the relaxation-time approximation.", "Our own correction for the longest sound waves, which phono3py's mesh samples poorly, gives 10% of the conductivity.", "Tunnelling isn't calculated again for the mean values without four-phonon scattering, with one isotope of each element and in grains, but is held at 0.13 W/(m K).", "By the fitted force constants, the lowest optical mode at Γ is 49 cm⁻¹, with 61% of its kinetic energy on In and 39% on Se; and the lowest mode of the waves that double the cell, at A, is 19 cm⁻¹, moving the atoms mostly perpendicular to c, with 53% of its kinetic energy on Se, 30% on In and 16% on Ge. Under 40 cm⁻¹ the fit can be off by tens of cm⁻¹, and can hide a weak instability.", "A separate calculation of its harmonic spectrum, by frozen waves, found no imaginary mode at its own wavevectors.", "The remaining notes are on the crystal's structure and ground state.", "At its size, the gap in r²SCAN+rVV10 is typically 20 to 40% too narrow, by our tests, and can be under half the real one."]}, "run_times": {"this_property": ["Drawing of randomly displaced supercells: 2 s on 4 vCPUs (AMD EPYC).", "r²SCAN+rVV10 single point, 100 runs: from 9 s (30 atoms, 2×2×2 k-mesh) to 36 s (50 atoms, 2×2×2 k-mesh) on 16 vCPUs, summing to 30 min.", "r²SCAN DFPT permittivity and Born charges with their ground state (10 atoms, 5×5×5 k-mesh, further k-points of its own for the field's response): 5 s on one H100 GPU.", "phono3py and FourPhonon, phonon Boltzmann transport with three-phonon scattering and randomly sampled four-phonon processes, after a fit of force constants to given forces (10 atoms, 1,089 three-phonon q-points): 4.5 min on 16 vCPUs (Intel Xeon).", "Together these used 9.1 vCPU-hours and 5 s of an H100."]}}